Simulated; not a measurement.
{"formula": "MnSc2S4", "space_group": "C2/m", "property": "magnetic ordering temperature, exchange couplings and magnons", "method": {"name": "r²SCAN fit to collinear orders' energies, with a classical Monte Carlo", "program": "The DFT code and UppASD 6.0.2", "known_error": "On insulators in our tests, it came within a quarter of the measured ordering temperature for 8 of 17, and was mostly too high."}, "notes": ["These values belong to the calculated collinear order, which may well not be the real one, and another order would have others.", "The couplings are from the energies of collinear orders, with the relaxed crystal held. 18 runs were made, in cells of up to 28 atoms. The k-meshes have 18 to 48 points.", "The Curie–Weiss temperature is much rougher than an ordering temperature, and can have the wrong sign where couplings compete.", "With the same couplings, quantum spins S would have mean-field and Curie–Weiss temperatures (S + 1)/S times as large as these classical ones.", "For Cr, Mn, Fe and Ni, r²SCAN's couplings are about 1.2 to 2.2 times too strong (judging by Alaei et al., arXiv:2504.15764). Classical spins order too low, which partly hides that in the temperature.", "The remaining notes are on the crystal's structure and ground state.", "A non-collinear magnetic order, of which none was calculated, may be lower.", "r²SCAN can choose the wrong magnetic order, or give one to a crystal that really has none."], "caution": "Some of these results are doubtful; see the notes after them.", "values": {"neel_temperature_K": null}, "structure": {"cell": {"a": 13.565, "b": 3.679, "c": 6.418, "beta": 117.73}, "sites": [["Mn", "2a", 0, 0, 0], ["Sc", "4i", 0.2681, 0, 0.2779], ["S", "4i", 0.1241, 0, 0.4402], ["S", "4i", 0.3662, 0, 0.0175]], "relaxed_in": "r²SCAN", "starting_structure": "a calculated one from the Alexandria database"}, "ground_state": {"method": "r²SCAN", "program": "dft", "energy_above_hull_meV_per_atom": 35, "magnetic_order": "antiferromagnetic"}, "notes_on_the_results": {"notes": ["The fit is too poor for any of the figures below to be given as a value. Such a misfit comes from couplings of more than two spins, from orbitals that are filled differently in different orders, or from longer couplings than could be fitted.", "They are fitted to E = −Σ J e·e over pairs of unit vectors, so a positive J favours parallel spins. There are 6 couplings, out to 7.4 Å, which take in those of longer bonds. Of the couplings, 3 are too small to tell from none, and taken as none. The fit misses the energies by 1.5 meV per spin, where those energies span 20 meV per spin. The spins are Mn 5.0 μB, by the orders' net moments.", "The chief couplings in meV, each with the first atom's number of such neighbours and how their spins lie: Mn–Mn −3.56 (2 at 3.68 Å, parallel), −2.31 (4 at 7.03 Å, opposed), −2.12 (4 at 7.08 Å, opposed).", "All of one atom's couplings add up to: Mn +10.6 meV. In such a sum each counts as positive where it favours this order. In the model, parallel spins lie 18 meV per spin above this order, with the structure held.", "Cooled in UppASD, the model ends in a spiral or canted state, 1.0 meV per spin below this order. That gain is 16.0% of the cooled state's energy. In that state the Mn–Mn pairs at 3.68 Å that are parallel in this order have a mean cosine of −0.22, and the Mn–Mn pairs at 7.03 Å that are opposed in this order have a mean cosine of −0.62. The gain is under twice what the fit misses its own energies by, so it doesn't show which state is really lower.", "In a classical Monte Carlo (UppASD) the cooled state orders at 28 K, against 49 K in mean field. That state isn't the collinear order that was calculated. The Curie–Weiss temperature is −96 K for these classical spins.", "The remaining notes are on the crystal's structure and ground state.", "The crystal lies 35 meV per atom above another structure of this formula, a measured one (COD 1532031) in space group Fd-3m.", "Without a U, the gap in r²SCAN of a compound with moments on an open d shell can be several times too narrow."]}, "run_times": {"this_property": ["r²SCAN single point, 8 runs (14 atoms, 36 k-points, spin-polarised): 11 to 16 s each on 4 vCPUs (AMD EPYC), summing to 1.8 min.", "r²SCAN single point, 10 runs (spin-polarised): from 8 s (14 atoms, 48 k-points) to 17 s (28 atoms, 18 k-points) on 16 vCPUs (AMD EPYC), summing to 1.8 min.", "UppASD, classical Heisenberg Monte Carlo temperature scan with the model's ground state (2 spins and 10 couplings per cell, supercells of some thousands of spins): 25 s on 16 vCPUs (AMD EPYC).", "Together these used 43 vCPU-minutes."]}}